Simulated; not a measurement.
{"formula": "C2H10Ce2F10N2", "space_group": "C2/c", "property": "vacancy", "of": {"defect": "Ce vacancy", "charge": 0}, "method": {"name": "r²SCAN+rVV10 supercell, relaxed in a fixed cell", "program": "dft", "known_error": "In 25 pure metals the vacancy's energy was 0.3 eV from the measured one on average and up to 1.1 eV off, and five vacancies other than O's in compounds with a gap were 0.2 to 1.1 eV too low; no alloy or metallic compound was checked, and of magnetic compounds only two oxides, whose O vacancies were 0.3 and 0.9 eV too high."}, "notes": ["Only the neutral defect was calculated, though in a crystal with a gap a charged one may cost less.", "The remaining notes are on the crystal's structure and ground state.", "The gap in r²SCAN+rVV10 is typically 20 to 30% too narrow, by our tests."], "values": {"formation_energy_with_its_atom_put_in_its_element_eV": null, "element_as": null, "change_of_net_moment_muB": null}, "structure": {"cell": {"a": 15.71, "b": 7.046, "c": 8.674, "beta": 90.84}, "sites": [["N", "8f", 0.0449, 0.2456, 0.4878], ["H", "8f", -0.001, 0.3086, 0.4173], ["H", "8f", 0.0437, 0.1109, 0.8726], ["H", "8f", 0.0626, 0.0159, 0.6363], ["H", "8f", 0.0632, 0.3439, 0.5695], ["H", "8f", 0.0978, 0.2152, 0.4234], ["Ce", "8f", 0.2202, 0.4076, 0.1707], ["C", "8f", 0.012, 0.0715, 0.5615], ["F", "8f", 0.0805, 0.4279, 0.1709], ["F", "8f", 0.1692, 0.1138, 0.2924], ["F", "8f", 0.1752, 0.1798, 0.9997], ["F", "8f", 0.1795, 0.2729, 0.7068], ["F", "8f", 0.1975, 0.4515, 0.4299]], "relaxed_in": "r²SCAN+rVV10", "starting_structure": "a measured one from the Crystallography Open Database"}, "ground_state": {"method": "r²SCAN+rVV10", "program": "dft", "energy_above_hull_meV_per_atom": 97, "magnetic_order": "none"}, "notes_on_the_results": {"notes": ["Its energy isn't settled. Of the 47 atoms over 5.0 Å away, it moves 2 by more than the 0.5 Å that is allowed. The largest such move is H's 1.73 Å, so the supercell may be too small for it, or the crystal unstable. With the atom put back, the supercell doesn't return to the crystal's state, but stays 3.25 eV above it. In a supercell of 104 atoms that repeats every 8.6 Å, the calculation gave 12.89 eV for the vacancy, against fcc Ce (space group Fm-3m). Relaxed again without the vacancy, the supercell stays 3.25 eV above the undistorted crystal, so the vacancy is set against the undistorted one, with only 0.05 eV taken off for that. A lone vacancy's energy in this crystal may be very different, so nothing here counts as a value. A learned potential (PET-OMat) gave DFT its first guess. Eight further starting structures for DFT had a new bond between two of the vacancy's anions, or one anion moved into the empty site. Those gave no clearly lower form."]}, "run_times": {"this_property": ["The learned potential PET-OMat, relaxations of a supercell with a vacancy (103 atoms, 1 defect position): 5.5 min on 16 vCPUs (AMD EPYC).", "r²SCAN+rVV10 relaxation in a fixed cell, 12 runs (8 k-points): from 92 s (104 atoms, 13 steps) to 3.1 min (103 atoms, 36 steps) on 16 vCPUs (AMD EPYC), summing to 25 min.", "r²SCAN+rVV10 single point, 27 runs: from 8 s (52 atoms, 16 k-points) to 1.8 min (103 atoms, 8 k-points, spin-polarised) on 16 vCPUs, summing to 19 min.", "Together these used 13 vCPU-hours.", "Its runs, timed or not, include those on the perfect crystal, but not any shared ones behind its element's energy."]}}